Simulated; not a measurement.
{"material": "amorphous Y₂Zr₂O₇ on GaN", "family": "amorphous insulators on GaN and silicon carbide", "design": {"channel": "GaN", "host": "Y", "guest": "Zr", "share": 0.5, "nitrogen": 0}, "what": "one cell of amorphous Y₂Zr₂O₇", "formula": "Y18Zr18O63", "method": "Quenched from the melt with the learned potential PET-MAD, which also gave the vibrations, and relaxed with its cell in r²SCAN (our DFT code). The gap with vibrations is from one snapshot, so its difference from the gap at rest is noisy. A gap is at Γ. It passes over one filled level for every 20 anions, and up to as many empty ones that are spread over fewer than ten atoms. The optical permittivity is from r²SCAN in VASP.", "check_against_measurements": {"summary": "Barriers for holes were compared with 18 photoemission values from three groups, mostly of simple oxides on GaN. A change of insulator within one group's values was 0.63 eV off, against 1.03 eV for predicting no change, but among the metal oxides alone it was hardly better than predicting no change. Barriers for electrons failed the same check (1.6 eV off, no better than no change), and oxynitrides, the interface's own dipole and the other properties are unchecked.", "properties": {"barrier for holes": {"bar": "missed, with an error in a change of 0.63 eV, where 0.5 was allowed and predicting no change gives 1.03", "least_change_taken_as_resolved": "0.65 eV"}}, "failed": {"barrier for electrons": "an error in a change of 1.63 eV, against a bar of 0.50 and 1.60 for predicting no change"}}, "known_limit": "Against 12 measured cases on GaN and SiC, ten of this method's conduction edges were within about 0.8 eV, as often high as low. MgO's was about 3 eV too low, and that of an oxide of Al and Ti 1.5 eV too high. So a change in the barrier for electrons between insulators was no better than predicting none.", "caveats": ["By our own rule, a cell is partly crystallised if its cations' strongest Bragg peak is over half a perfect crystal's. Glassy ones have 0.15 to 0.4 of it, and some lie between.", "The hybrid's gaps of these glasses can miss those of real films by about 2 eV either way. Silica's is 9.9 eV against a measured 8.9 (Afanas'ev and Stesmans, 2000), and MgO's barriers on GaN are 2.3 eV for holes and 0.1 for electrons, against a measured 1.2 and 2.8 (Supardan and colleagues, 2019)."], "quench_ps": 13.8, "partly_crystallised": false, "density_g_cm3": 5.273, "optical_permittivity_zz": 4.245, "gap_ev": {"r2scan": 4.077, "hse06": 5.142, "dielectric_dependent_pbe0": 5.773, "dielectric_dependent_pbe0_with_vibrations": 5.499}, "cations": {"Y": {"anions_around": 6.944, "median_bond_angstrom": 2.312}, "Zr": {"anions_around": 6.444, "median_bond_angstrom": 2.126}}, "largest_force_left_ev_angstrom": 0.217, "structure_from_learned_potential": {"lattice_angstrom": [[11.107, 0.0, 0.0], [0.0, 11.107, 0.0], [0.0, 0.0, 11.107]], "sites_fractional": [["Y", 0.908, 0.7959, 0.9325], ["O", 0.59, 0.4557, 0.8822], ["O", 0.0179, 0.207, 0.2228], ["Zr", 0.5776, 0.1518, 0.729], ["Y", 0.344, 0.955, 0.2408], ["Zr", 0.152, 0.9766, 0.9989], ["Zr", 0.6839, 0.7054, 0.6376], ["Y", 0.9602, 0.0141, 0.2456], ["O", 0.422, 0.302, 0.0301], ["O", 0.0594, 0.1547, 0.9869], ["O", 0.3393, 0.3884, 0.4971], ["Zr", 0.3896, 0.412, 0.883], ["O", 0.6923, 0.731, 0.3187], ["O", 0.0129, 0.5521, 0.627], ["O", 0.3785, 0.5112, 0.7266], ["Zr", 0.77, 0.2268, 0.4974], ["Zr", 0.6042, 0.9689, 0.5077], ["O", 0.9076, 0.7997, 0.7415], ["Y", 0.6699, 0.8408, 0.1567], ["Zr", 0.4275, 0.1175, 0.0081], ["O", 0.1169, 0.055, 0.6472], ["O", 0.2263, 0.6023, 0.5089], ["O", 0.0497, 0.6651, 0.0244], ["O", 0.4715, 0.0469, 0.6074], ["Zr", 0.9543, 0.5059, 0.4696], ["Y", 0.1963, 0.4645, 0.6543], ["O", 0.9354, 0.078, 0.8001], ["O", 0.8172, 0.2846, 0.0341], ["Zr", 0.8368, 0.8004, 0.4109], ["Y", 0.0328, 0.486, 0.9111], ["Y", 0.1425, 0.7924, 0.3861], ["O", 0.8576, 0.4976, 0.2687], ["O", 0.5574, 0.9539, 0.3252], ["O", 0.1596, 0.5996, 0.8093], ["Y", 0.4132, 0.241, 0.3753], ["Y", 0.6762, 0.5345, 0.3526], ["O", 0.7759, 0.2365, 0.3047], ["Y", 0.1728, 0.2747, 0.0968], ["O", 0.5763, 0.5858, 0.5433], ["O", 0.3693, 0.5402, 0.0161], ["Y", 0.085, 0.7395, 0.6839], ["O", 0.8058, 0.6972, 0.0857], ["O", 0.1328, 0.8535, 0.8629], ["O", 0.9967, 0.8345, 0.511], ["O", 0.2614, 0.8557, 0.0811], ["Zr", 0.0865, 0.1864, 0.8047], ["Zr", 0.8907, 0.3278, 0.1854], ["O", 0.5998, 0.1609, 0.4365], ["O", 0.4888, 0.0334, 0.8473], ["O", 0.7648, 0.028, 0.15], ["O", 0.4881, 0.1609, 0.2013], ["O", 0.0303, 0.4352, 0.1096], ["Zr", 0.6474, 0.1073, 0.2598], ["O", 0.814, 0.6377, 0.5027], ["O", 0.6848, 0.175, 0.8695], ["Zr", 0.1256, 0.185, 0.5132], ["Y", 0.7676, 0.3532, 0.8375], ["O", 0.4506, 0.2787, 0.7583], ["O", 0.3372, 0.8127, 0.3673], ["O", 0.6489, 0.707, 0.8137], ["O", 0.7937, 0.9786, 0.3776], ["O", 0.2512, 0.0815, 0.8709], ["O", 0.6164, 0.5179, 0.1433], ["O", 0.9762, 0.9445, 0.0518], ["O", 0.5384, 0.8167, 0.5999], ["O", 0.9535, 0.7887, 0.2681], ["Zr", 0.5536, 0.8598, 0.9008], ["O", 0.2752, 0.0966, 0.1031], ["Y", 0.8351, 0.0874, 0.9687], ["Y", 0.3147, 0.9647, 0.7191], ["O", 0.75, 0.8584, 0.5681], ["Y", 0.264, 0.7083, 0.9485], ["O", 0.1747, 0.2726, 0.662], ["Y", 0.501, 0.4168, 0.6119], ["O", 0.1397, 0.9547, 0.2813], ["O", 0.5597, 0.7351, 0.033], ["O", 0.3616, 0.5752, 0.2809], ["Zr", 0.9597, 0.6266, 0.1733], ["O", 0.2628, 0.128, 0.4176], ["O", 0.6705, 0.3061, 0.6503], ["Zr", 0.4456, 0.4573, 0.1722], ["O", 0.5096, 0.9641, 0.0704], ["O", 0.5329, 0.3995, 0.3342], ["O", 0.8312, 0.5333, 0.9087], ["O", 0.3905, 0.8113, 0.8355], ["O", 0.2928, 0.3503, 0.2452], ["O", 0.8089, 0.4012, 0.4821], ["O", 0.0736, 0.5925, 0.3295], ["Y", 0.9101, 0.9818, 0.6361], ["O", 0.0893, 0.3761, 0.4543], ["O", 0.248, 0.822, 0.6025], ["Y", 0.3911, 0.712, 0.5189], ["O", 0.2043, 0.3577, 0.9026], ["O", 0.9659, 0.3304, 0.805], ["Zr", 0.667, 0.5898, 0.9784], ["O", 0.9383, 0.1528, 0.5065], ["O", 0.7343, 0.9067, 0.9402], ["Zr", 0.2326, 0.4836, 0.3667], ["O", 0.7196, 0.0779, 0.6178]]}, "structure_after_r2scan": {"lattice_angstrom": [[10.828, 0.047, -0.179], [0.047, 11.784, -0.372], [-0.179, -0.372, 10.505]], "sites_fractional": [["Y", 0.9239, 0.7965, 0.9644], ["O", 0.5943, 0.4581, 0.8996], ["O", 0.0377, 0.1796, 0.2582], ["Zr", 0.5559, 0.1457, 0.6972], ["Y", 0.3604, 0.992, 0.2177], ["Zr", 0.1576, 0.994, 0.9455], ["Zr", 0.7279, 0.7171, 0.6738], ["Y", 0.0388, 0.9765, 0.2671], ["O", 0.416, 0.2928, 0.0014], ["O", 0.0748, 0.1608, 0.9546], ["O", 0.2581, 0.3591, 0.4549], ["Zr", 0.4101, 0.4131, 0.8754], ["O", 0.6835, 0.7605, 0.3416], ["O", 0.0105, 0.5056, 0.6499], ["O", 0.4001, 0.5023, 0.7051], ["Zr", 0.7746, 0.2555, 0.5397], ["Zr", 0.5714, 0.8883, 0.4959], ["O", 0.8945, 0.7032, 0.7754], ["Y", 0.6705, 0.866, 0.1633], ["Zr", 0.4927, 0.1268, 0.0002], ["O", 0.0826, 0.0487, 0.48], ["O", 0.2204, 0.5815, 0.5075], ["O", 0.0525, 0.6426, 0.0261], ["O", 0.4649, 0.0265, 0.5705], ["Zr", 0.9216, 0.5007, 0.4839], ["Y", 0.2124, 0.4423, 0.6484], ["O", 0.9094, 0.0691, 0.7758], ["O", 0.8403, 0.2554, 0.0649], ["Zr", 0.8683, 0.7878, 0.3962], ["Y", 0.0216, 0.5019, 0.8679], ["Y", 0.1866, 0.7459, 0.3932], ["O", 0.8328, 0.482, 0.2776], ["O", 0.5575, 0.9643, 0.3208], ["O", 0.1818, 0.6051, 0.797], ["Y", 0.4151, 0.2795, 0.3495], ["Y", 0.6589, 0.572, 0.3725], ["O", 0.7906, 0.2398, 0.3423], ["Y", 0.2078, 0.2806, 0.0458], ["O", 0.5997, 0.6065, 0.5843], ["O", 0.37, 0.5478, 0.0066], ["Y", 0.0804, 0.7271, 0.6866], ["O", 0.8051, 0.7065, 0.1083], ["O", 0.1026, 0.8319, 0.8656], ["O", 0.0065, 0.8275, 0.5249], ["O", 0.2451, 0.8877, 0.0729], ["Zr", 0.0466, 0.1932, 0.7639], ["Zr", 0.9161, 0.3118, 0.2256], ["O", 0.5697, 0.2537, 0.4792], ["O", 0.4837, 0.0328, 0.8269], ["O", 0.7377, 0.0496, 0.1578], ["O", 0.5156, 0.1657, 0.2088], ["O", 0.0546, 0.4258, 0.1591], ["Zr", 0.664, 0.1098, 0.312], ["O", 0.8276, 0.6483, 0.5055], ["O", 0.6504, 0.1707, 0.901], ["Zr", 0.1262, 0.2121, 0.4455], ["Y", 0.7577, 0.3397, 0.9025], ["O", 0.448, 0.2792, 0.7265], ["O", 0.4423, 0.7795, 0.4589], ["O", 0.6502, 0.6871, 0.8409], ["O", 0.8532, 0.9553, 0.3565], ["O", 0.1753, 0.0419, 0.7596], ["O", 0.5917, 0.5548, 0.1703], ["O", 0.9935, 0.9676, 0.0501], ["O", 0.5693, 0.828, 0.6863], ["O", 0.9992, 0.7817, 0.255], ["Zr", 0.5436, 0.8546, 0.8877], ["O", 0.2985, 0.1038, 0.0488], ["Y", 0.8343, 0.0742, 0.9748], ["Y", 0.2608, 0.9856, 0.5714], ["O", 0.7617, 0.8576, 0.567], ["Y", 0.2509, 0.7123, 0.969], ["O", 0.1666, 0.2517, 0.6358], ["Y", 0.5558, 0.4209, 0.6031], ["O", 0.2278, 0.9133, 0.3421], ["O", 0.5549, 0.7498, 0.0486], ["O", 0.2722, 0.6137, 0.2555], ["Zr", 0.9457, 0.5909, 0.1635], ["O", 0.2829, 0.14, 0.3642], ["O", 0.6869, 0.2932, 0.7027], ["Zr", 0.4125, 0.5204, 0.1897], ["O", 0.508, 0.9636, 0.0574], ["O", 0.489, 0.4662, 0.3729], ["O", 0.8395, 0.5094, 0.9933], ["O", 0.3867, 0.7722, 0.8399], ["O", 0.3002, 0.3843, 0.2121], ["O", 0.7566, 0.43, 0.5163], ["O", 0.0287, 0.5949, 0.3542], ["Y", 0.9016, 0.0036, 0.5755], ["O", 0.0288, 0.3699, 0.4061], ["O", 0.2423, 0.8072, 0.6002], ["Y", 0.4046, 0.6924, 0.6422], ["O", 0.2066, 0.3812, 0.8713], ["O", 0.9438, 0.3318, 0.8229], ["Zr", 0.6628, 0.6059, 0.0034], ["O", 0.942, 0.2009, 0.5775], ["O", 0.7431, 0.897, 0.9466], ["Zr", 0.179, 0.4753, 0.3396], ["O", 0.71, 0.0889, 0.538]]}, "run_times": ["r²SCAN and HSE06 on the channel's crystal in our DFT code (4 atoms): 11 s on 16 vCPUs (Intel Xeon).", "melt, quench and vibrations of the glass with PET-MAD, 6 runs (99 atoms): 1,968 to 2,516 s each on 4 vCPUs (AMD EPYC).", "r²SCAN relaxation of the glass in our DFT code, 6 runs (99 atoms): 97 to 996 s each on 16 vCPUs (AMD EPYC, Intel Xeon).", "levels of the glass in our DFT code, once with HSE06 and twice with dielectric-dependent PBE0, 6 runs (99 atoms): 216 to 471 s each on 16 vCPUs (AMD EPYC, Intel Xeon).", "melt and quench of the insulator on the channel with PET-MAD, 10 runs (276 atoms): 703 to 1,451 s each on 16 vCPUs (AMD EPYC, Intel Xeon).", "r²SCAN relaxation of the stack in our DFT code, 10 runs (366 atoms): 342 to 934 s each on 16 vCPUs (AMD EPYC, Intel Xeon)."]}